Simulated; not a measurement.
{"formula": "Rb2TiTeO6", "space_group": "R3", "property": "band gap", "method": {"name": "HSE06, without phonons or spin–orbit coupling, but for the values that name the coupling", "program": "dft", "known_error": "In our tests on 25 oxides of early transition metals to which it gave 2 to 4 eV, HSE06 missed the measured gap, mostly an edge of absorption, by 0.4 eV on average, and was usually too wide."}, "notes": ["The change that spin–orbit coupling makes to the gap is from HSE06 made self-consistent with it."], "structure": {"cell": {"a": 5.356, "c": 19.239}, "sites": [["Rb", "3a", 0, 0, 0], ["Rb", "3a", 0, 0, 0.2756], ["Ti", "3a", 0, 0, 0.4733], ["Te", "3a", 0, 0, 0.8009], ["O", "9b", 0.0818, 0.3353, 0.4114], ["O", "9b", 0.0808, 0.7382, 0.5276]], "relaxed_in": "r²SCAN", "starting_structure": "a calculated one, made by putting other elements into a structure from the Materials Project or the Crystallography Open Database and relaxing it with the learned potential PET-OMat"}, "values": {"band_gap_eV": 3.91, "gap_type": "direct", "valence_top_at": "Γ", "conduction_bottom_at": "Γ", "least_direct_gap_eV": 3.91, "band_gap_with_spin_orbit_eV": 3.91, "least_direct_gap_with_spin_orbit_eV": 3.91}, "ground_state": {"method": "r²SCAN", "program": "dft", "energy_above_hull_meV_per_atom": 9, "band_gap_eV": 2.73, "band_gap_with_spin_orbit_eV": 2.73, "magnetic_order": "none"}, "run_times": {"this_property": ["HSE06 single point with band energies (10 atoms, 81 k-points, bands at 4 k-points): 20 s on 16 vCPUs (AMD EPYC).", "HSE06 single point (10 atoms, 25 k-points): 8 s on 16 vCPUs (AMD EPYC).", "HSE06+SOC single point (10 atoms, 25 k-points): 26 s on 16 vCPUs (AMD EPYC).", "Together these used 14 vCPU-minutes."]}}